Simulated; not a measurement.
{"material": "amorphous Sn₅₄In₂₉Ge₁₇ oxide", "family": "amorphous oxide semiconductors", "design": {"base": "Sn", "second": "Ge", "second_percent": 17, "third": "In", "third_percent": 29, "fourth": null, "fourth_percent": 0}, "nominal_atomic_percent": {"Ge": 5.95, "In": 10.16, "O": 64.97, "Sn": 18.91}, "method": "One cell of this glass, which learned potentials quenched from the melt and DFT then relaxed. One cell's values scatter about the glass's. Springs kept the hot anions from pairing. So fast a quench leaves more disorder than a real glass has, and the composition may really crystallise or unmix. VASP then calculated the cells in r²SCAN+rVV10 at one k-point, without spin. A cell counts as relaxed if no force is over 0.15 eV/Å. A learned potential proposes how the ions follow a strain or a field, and directions in which it slides are pinned. That can leave one cell's modulus a fifth too high. The moduli are Voigt's averages, an upper bound. Neighbours are counted within 1.32 times the cation's usual distance to its three nearest anions, and their means are over the cations. The mean bond length averages each kind of bond's median. The formation energy is from the elements' crystals and molecules, whose runs had their own cutoff and k-meshes, with no correction. The electrons' responses are plain r²SCAN's. ε∞ is from our DFT code, by perturbation theory on a 3×3×3 mesh, with the cells as VASP had relaxed them. The ions' part of κ is VASP's, with Born charges from a finite field at one k-point. The spectrum is VASP's, of independent electrons on a 3×3×3 mesh, with the empty bands raised by HSE06's shift. Tauc's line is fitted where α is 30,000 to 200,000 per cm, and no gap is given where it ends well below the cells' lowest transitions. The index is at 633 nm, from our DFT code's ε∞, with that spectrum's dispersion.", "check_against_measurements": {"summary": "Against measurements on dense films and bulk glasses of oxides and oxynitrides, this method's mean error, and its root-mean-square error in a change, were: density 1% low and 5% (45 cases); Young's modulus 18% low and 21% (29 cases); index 1% high and 3% (34 cases); dielectric constant κ 3% low and 37% (76 cases); Tauc gap 13% low and 23% (31 cases, and 1 with no value). Over amorphous materials of all sorts, they were 1% high and 2% for 50 bond lengths, and 1% high and 13% for 53 coordination numbers. No formation energy or thermal conductivity was compared. Those cases had ε∞ from VASP's finite field at one k-point, so the index and κ with our DFT code's ε∞ haven't been compared with measurements.", "properties": {"density": {"bar": "met", "least_change_taken_as_resolved": "12%"}, "Young's modulus": {"bar": "missed, with an error in a change of 21% (23% among films), against a bar of 11% and 64% for predicting no change", "least_change_taken_as_resolved": "26%"}, "refractive index": {"bar": "missed, with an error in a change of 4.1% among films, against a bar of 3.5% and 19% for predicting no change", "least_change_taken_as_resolved": "7%"}, "dielectric constant κ": {"bar": "missed, with an error in a change of 37% (45% among films), against a bar of 15% and 90% for predicting no change", "least_change_taken_as_resolved": "57%"}, "mean bond length": {"bar": "missed, with an error in a change of 2.7% among films, against a bar of 2% and 22% for predicting no change", "least_change_taken_as_resolved": "4%"}, "mean coordination number": {"bar": "missed, with an error in a change of 13% (15% among films), against a bar of 10% and 69% for predicting no change", "least_change_taken_as_resolved": "17%"}}}, "atoms_in_the_cell": {"Ge": 6, "In": 10, "O": 65, "Sn": 19}, "density_g_per_cm3": 6.171, "youngs_modulus_gpa": 112.991, "mean_coordination": 5.486, "mean_bond_length_angstrom": 2.048, "formation_energy_ev_per_atom": -1.748, "static_dielectric_constant": 12.386, "refractive_index": 2.063, "bulk_modulus_gpa": 107.635, "shear_modulus_gpa": 42.637, "electronic_dielectric_constant": 4.052, "hse06_gap_between_levels_at_gamma_ev": 2.034, "failures": [], "structure_from_the_learned_potential": {"cubic_cell_side_angstrom": 10.961, "positions_angstrom": {"Ge": [[2.976, 7.173, 6.874], [5.422, 4.77, 6.184], [9.312, 7.405, 2.984], [6.843, 5.283, 8.988], [2.352, 4.427, 6.093], [10.713, 9.949, 6.173]], "In": [[2.83, 2.169, 8.779], [4.854, 7.772, 2.961], [2.057, 0.943, 5.597], [8.55, 2.731, 1.827], [3.658, 5.598, 9.551], [8.427, 1.531, 6.311], [6.722, 5.951, 1.04], [5.176, 0.76, 7.096], [9.507, 7.248, 7.753], [7.48, 10.472, 3.694]], "O": [[7.813, 1.806, 0.192], [3.591, 9.312, 10.541], [3.928, 4.468, 5.289], [10.641, 8.19, 6.252], [4.418, 7.217, 5.833], [1.382, 8.063, 0.47], [7.447, 3.606, 8.901], [4.886, 2.365, 8.596], [0.44, 10.024, 1.736], [6.811, 0.747, 5.325], [0.926, 10.106, 4.736], [9.162, 9.121, 3.402], [4.5, 9.876, 1.933], [7.881, 6.362, 2.834], [7.719, 6.455, 10.055], [5.228, 5.64, 2.59], [5.568, 5.186, 10.305], [6.244, 8.759, 4.214], [9.514, 7.61, 1.152], [9.651, 3.995, 3.279], [4.062, 2.649, 3.023], [2.614, 0.675, 1.291], [8.118, 5.647, 7.7], [2.658, 5.425, 7.566], [10.672, 5.563, 7.093], [6.072, 0.866, 2.812], [6.024, 3.125, 6.066], [0.89, 4.321, 5.028], [10.189, 4.381, 9.567], [2.21, 2.779, 6.803], [5.716, 9.634, 7.208], [7.015, 9.04, 9.905], [2.104, 6.459, 5.435], [9.712, 2.046, 7.871], [7.832, 8.245, 7.054], [2.797, 7.963, 2.664], [5.412, 5.449, 7.818], [10.266, 7.469, 9.637], [3.279, 5.875, 0.673], [0.964, 9.932, 9.594], [0.72, 0.181, 7.102], [9.487, 10.099, 7.75], [8.771, 3.566, 5.867], [9.497, 10.945, 5.263], [9.506, 10.591, 10.377], [2.512, 3.845, 10.02], [7.028, 3.407, 3.408], [8.354, 4.625, 0.837], [6.056, 7.911, 1.257], [7.099, 0.882, 8.162], [9.201, 6.519, 4.821], [10.946, 2.658, 1.387], [5.414, 0.455, 10.78], [4.903, 2.904, 0.588], [0.921, 1.824, 9.641], [3.544, 7.494, 8.623], [0.367, 5.373, 0.651], [6.559, 5.848, 5.34], [0.825, 1.604, 3.949], [8.936, 0.852, 2.818], [0.13, 6.845, 3.196], [4.115, 1.043, 5.314], [3.308, 0.234, 8.064], [2.094, 4.606, 2.568], [2.206, 8.765, 6.936]], "Sn": [[0.165, 6.369, 5.259], [0.569, 3.414, 3.195], [6.184, 7.983, 6.038], [10.61, 10.903, 3.352], [7.508, 9.878, 8.257], [4.011, 4.293, 1.797], [2.477, 9.629, 1.37], [9.376, 4.055, 7.743], [4.516, 1.113, 1.563], [0.661, 3.521, 10.703], [8.104, 4.848, 4.329], [1.644, 6.517, 1.749], [2.696, 9.416, 8.749], [10.581, 9.031, 0.017], [5.526, 9.431, 0.125], [10.608, 0.47, 8.912], [6.378, 2.159, 9.933], [5.601, 2.179, 4.309], [9.534, 5.934, 10.823]]}}, "structure_relaxed_by_dft": {"cubic_cell_side_angstrom": 10.95, "positions_angstrom": {"Ge": [[2.983, 7.178, 6.861], [5.416, 4.761, 6.17], [9.302, 7.4, 2.992], [6.834, 5.283, 8.975], [2.342, 4.429, 6.088], [10.716, 9.931, 6.167]], "In": [[2.831, 2.177, 8.774], [4.841, 7.75, 3.0], [2.063, 0.929, 5.597], [8.534, 2.727, 1.82], [3.647, 5.602, 9.543], [8.42, 1.53, 6.299], [6.705, 5.941, 1.046], [5.178, 0.766, 7.088], [9.508, 7.236, 7.743], [7.467, 10.461, 3.677]], "O": [[7.828, 1.806, 0.171], [3.584, 9.304, 10.545], [3.923, 4.453, 5.272], [10.644, 8.169, 6.239], [4.416, 7.23, 5.799], [1.381, 8.055, 0.471], [7.445, 3.604, 8.884], [4.884, 2.374, 8.581], [0.434, 10.029, 1.733], [6.804, 0.736, 5.315], [0.939, 10.086, 4.721], [9.152, 9.122, 3.394], [4.481, 9.885, 1.964], [7.862, 6.361, 2.83], [7.712, 6.453, 10.052], [5.215, 5.624, 2.609], [5.559, 5.169, 10.294], [6.254, 8.754, 4.213], [9.511, 7.609, 1.157], [9.634, 3.993, 3.272], [4.035, 2.634, 3.025], [2.601, 0.676, 1.254], [8.114, 5.65, 7.688], [2.665, 5.424, 7.57], [10.674, 5.541, 7.087], [6.076, 0.871, 2.789], [6.019, 3.109, 6.059], [0.873, 4.307, 5.019], [10.181, 4.381, 9.556], [2.217, 2.774, 6.797], [5.713, 9.626, 7.208], [6.963, 9.009, 9.887], [2.105, 6.434, 5.433], [9.706, 2.042, 7.863], [7.842, 8.251, 7.041], [2.791, 7.96, 2.678], [5.406, 5.452, 7.802], [10.265, 7.46, 9.626], [3.284, 5.883, 0.679], [0.966, 9.922, 9.585], [0.728, 0.183, 7.099], [9.48, 10.092, 7.731], [8.755, 3.567, 5.857], [9.499, 10.938, 5.258], [9.47, 10.553, 10.346], [2.51, 3.849, 10.031], [7.002, 3.4, 3.4], [8.348, 4.62, 0.839], [6.028, 7.899, 1.275], [7.101, 0.882, 8.163], [9.189, 6.516, 4.815], [10.942, 2.647, 1.384], [5.421, 0.452, 10.77], [4.894, 2.902, 0.586], [0.914, 1.83, 9.629], [3.584, 7.507, 8.607], [0.368, 5.371, 0.658], [6.554, 5.847, 5.331], [0.841, 1.597, 3.937], [8.924, 0.865, 2.819], [0.138, 6.843, 3.199], [4.113, 1.027, 5.299], [3.317, 0.238, 8.065], [2.089, 4.594, 2.568], [2.199, 8.767, 6.929]], "Sn": [[0.164, 6.354, 5.251], [0.562, 3.406, 3.191], [6.188, 7.981, 6.037], [10.595, 10.895, 3.356], [7.508, 9.867, 8.266], [4.002, 4.287, 1.8], [2.467, 9.619, 1.376], [9.362, 4.048, 7.736], [4.502, 1.113, 1.557], [0.658, 3.523, 10.695], [8.086, 4.843, 4.318], [1.648, 6.513, 1.754], [2.705, 9.413, 8.742], [10.572, 9.02, 0.018], [5.513, 9.425, 0.154], [10.599, 0.468, 8.901], [6.377, 2.16, 9.917], [5.586, 2.168, 4.298], [9.526, 5.934, 10.818]]}}, "run_times": ["r²SCAN response to a field in our DFT code, 4 runs (100 atoms): 29 to 35 s each on one H100."]}